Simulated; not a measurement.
{"formula": "YCo2Ga3", "space_group": "P6/mmm", "property": "altermagnetism and spin splitting", "method": {"name": "r²SCAN", "program": "dft", "known_error": "Its classing of a given order agreed with a second analysis for all 137 antiferromagnets in our tests, so it is as sure as the calculated order and structure."}, "notes": ["The remaining notes are on the crystal's structure and ground state.", "r²SCAN puts the magnetic metals Cr, Fe and Co too low in energy beside many of their compounds, so one that has been made can seem unstable, most of all where that element is among its competing phases.", "r²SCAN can give a metal moments that are too large, or that the real one lacks, and can choose the wrong order."], "caution": "The crystal's structure or ground state is in some doubt; see the notes after the results.", "structure": {"cell": {"a": 5.217, "c": 3.948}, "sites": [["Y", "1a", 0, 0, 0], ["Co", "2c", "1/3", "2/3", 0], ["Ga", "3g", 0.5, 0, 0.5]], "relaxed_in": "r²SCAN", "starting_structure": "a calculated one from the Alexandria database"}, "values": {"is_altermagnet": false, "largest_spin_moment_within_a_sphere_μB": 1.23}, "ground_state": {"method": "r²SCAN", "program": "dft", "energy_above_hull_meV_per_atom": 81, "magnetic_order": "antiferromagnetic"}, "notes_on_the_results": {"notes": ["In the calculated order, spins are opposed in all of the Co–Co pairs at 3.01 Å and in all at 3.95 Å. The real crystal's pattern can be another.", "It isn't an altermagnet, since a translation takes one spin's atoms to the other's, which makes the two spins' bands the same at every k-point. None of the orders that were searched is one.", "The remaining notes are on the crystal's structure and ground state.", "Another structure of this formula, one from OQMD in space group Cmcm, lies 26 meV per atom below the crystal."]}}